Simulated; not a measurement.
{"formula": "PbCuPdF6", "space_group": "C2", "property": "magnetic ground state among collinear orders", "method": {"name": "r²SCAN+U (U = 3 eV on Cu)", "program": "dft", "known_error": "It can choose the wrong order, or give one to a crystal that really has none, and on three antiferromagnets of divalent Cu in our tests, r²SCAN with a U made the strongest coupling 1.3 to 1.9 times the measured one. Its competing phases and elements may have used any of our builds. Put on one zero, their energies agreed within 0.13 meV per atom in nine of ten, but about one magnetic run in fifty ended in another state."}, "notes": ["The moments are spins alone, and a site's is that within a sphere whose radius is about 0.4 of its atom's shortest bond.", "A label such as F1 counts that element's sites, in the structure's order.", "The values with spin–orbit coupling rest on a further run, with no atom moved and the spins started along c. All the others leave it out.", "In our tests on five chlorides and bromides, the gap in r²SCAN with a U was up to 1.5 eV too narrow. We have tested no fluoride, whose gap may be several eV too narrow.", "Where Cu is beyond divalent, the gap and the moments can be false: r²SCAN with a U gave both to LaCuO₃, whose films are paramagnetic metals (Wang et al., arXiv:2504.07369, 2025)."], "caution": "Some of these results are doubtful; see the notes after them.", "values": {"magnetic_order": "ferromagnetic", "kind_of_order_is_decided_in_this_method": false, "net_moment_μB_per_formula_unit": 1.0, "magnetisation_T": 0.082, "site_moments_μB": {"Cu": 0.8, "F1": 0.05, "F2": 0.03}, "with_spin_orbit": {"sizes_of_spin_moments_μB": {"Cu": 0.79}, "net_spin_moment_μB_per_formula_unit": 1.0}, "without_it_on_the_same_k_points": {"sizes_of_spin_moments_μB": {"Cu": 0.8}, "net_spin_moment_μB_per_formula_unit": 1.0}, "list_of_orders": [{"order": "spins opposed in all of the Cu–Cu pairs at 5.20 Å and all at 5.41 Å", "energy_meV_per_magnetic_atom": -0.2}, {"order": "spins opposed in all of the Cu–Cu pairs at 5.20 Å and half at 5.41 Å", "energy_meV_per_magnetic_atom": 0.0}, {"order": "parallel spins", "energy_meV_per_magnetic_atom": 0}, {"order": "spins opposed in none of the Cu–Cu pairs at 5.20 Å and half at 5.41 Å", "energy_meV_per_magnetic_atom": 0.0}]}, "structure": {"cell": {"a": 6.257, "b": 8.827, "c": 5.199, "beta": 97.61}, "sites": [["Pb", "2a", 0, 0, 0], ["Cu", "2b", 0, 0.3351, 0.5], ["Pd", "2b", 0, 0.6778, 0.5], ["F", "4c", 0.1193, 0.1938, 0.7481], ["F", "4c", 0.1468, 0.5045, 0.7036], ["F", "4c", 0.1798, 0.8346, 0.6904]], "relaxed_in": "r²SCAN+U (U = 3 eV on Cu)", "starting_structure": "a calculated one from the Alexandria database"}, "ground_state": {"method": "r²SCAN+U", "program": "dft", "energy_above_hull_meV_per_atom": 80}, "notes_on_the_results": {"notes": ["By their coarse meshes of k-points, the list's energies can be several meV off.", "The lowest orders that were compared lie within 1 meV per magnetic atom of each other, so in this method the crystal would order only below about 10 K, if at all, unless other pairs of spins couple more strongly.", "The magnetic order is undecided, since the lowest states are too close to rank with confidence. One of them has opposed spins and no net moment, and the values are for another.", "No state is clearly lower than this one, of those found from seven collinear starts. The list's distances and energies, per Cu, are from rougher runs with fewer k-points, on the structure relaxed from parallel spins. With the full k-points, and relaxed only where that promised a gain, the best other state lies 0.2 meV per Cu lower. That is so slight that parallel spins are shown by convention. The gap depends on the order: in r²SCAN+U and on the same k-points, another state, with opposed spins and no net moment, has a gap that is 0.11 eV wider. The list leaves out further states, from +0.1 up.", "The electrons with a U may settle in several states, and this is the lowest that a search found in this cell."]}}